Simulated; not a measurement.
{"film": "amorphous Ga–Zn oxide (Ga:Zn = 2:1)", "defect": "an oxygen vacancy", "method": "Plane-wave PAW DFT in VASP 6.6.1, with the potentials In_d, Ga_d_GW, Zn, O and H, at 450 eV, in a periodic amorphous cell of about 72 metal atoms, made self-consistent at the one k-point (¼, ¼, ¼). Each run begins with a rough one in PBEsol, which in a charged cell gives a BRMIX warning, as it starts from neutral atoms. Every run is a single point at a structure that r²SCAN relaxed in our DFT code, in a cell that a learned potential had quenched. A defect's structure is a minimum from a search about one site. It needn't be the lowest there, nor its charge the stable one. The cell has one defect for about 100 O, and a uniform background cancels any charge. Its O are matched to the perfect film's by the least movement, which also names any vacant site, and a distance from the defect is from the nearest of that site and its H. r²SCAN and LAK are meta-GGAs, and HSE06 is a screened hybrid. A shift is a core electron's binding energy, as XPS sees it, less its element's mean in the perfect cell. An initial-state shift has no hole, and is that of the depth of r²SCAN's 1s level, for the metals too. A shift with the hole comes from the cost in total energy of taking an electron from one atom's O 1s, In 3d, Ga 2p or Zn 2p shell and out of the cell, while the valence electrons relax, without spin, and the atoms and the other core electrons are held. That cost less the 1s level's depth is set against its mean over eight O, or two atoms of that metal, drawn at random from the perfect cell, and the difference is added to the initial-state shift. A defect's cell is aligned with the perfect one on the levels of the half of the atoms that lie furthest from the defect. The atoms described are any hydroxyl's O, the nearest metal to any H on metal and, where electrons are trapped, the nearby metal or pair of metals whose spheres gain most s electrons in r²SCAN. Beside an H, those must also match the metals that hold the electrons in our DFT code. If that leaves no O or no metal, the most changed one is added, which is that within 4 Å whose 1s level the defect moves most, up or down. In, Ga and Zn count as bonded to O within 2.65, 2.35 and 2.5 Å, and to H within 2.45, 2.2 and 2.25, and H to O within 1.3.", "film's_making": "The film is modelled by 8 cubic, periodic and stoichiometric cells of 168 atoms, with no surface and no hydrogen of their own. A learned potential cooled each from a melt, at 10 K/ps from 1,900 to 700 K, at no pressure. r²SCAN relaxed the cells to zero pressure, though a cube keeps a shear stress of about 1 GPa, and aged them: it put a vacancy (neutral, and +2) or a proton at each O, or a hydride beside each metal atom, relaxed, undid that and relaxed again, and kept any form that was over 0.04 eV lower with no O–O or metal–metal bond. A wider search can still find lower ones. A sputtered or ALD film isn't made so, and its structure may differ.", "known_errors": "An initial-state shift can have the wrong sign beside a defect: in our first 450 or so defects, r²SCAN's hole added 0.4 to 1.0 eV at a hydroxyl, and took 0.3 to 1.0 eV from a metal with trapped electrons, 0.2 ± 0.1 from a hydride's metal and 0.1 ± 0.2 from an O beside a vacancy. Beside a charged defect that was alone, with no free carriers, the shifts would be roughly 0.2 eV higher for each positive charge and lower for each negative one, which can be 100% of them, and that isn't added. The few drawn atoms leave the zero of the shifts with a hole unsure by about 0.04 eV, or 8% of a shift of 0.5 eV. In five defects' cells, a cutoff of 600 eV or four k-points moved r²SCAN's shifts by at most 0.01 eV, or 2% of their mean size. Between gases, such shifts were within about 5% of those of PySCF with all electrons, though each metal had only two or three gases. No larger cell was tried, and no second code has repeated a film.", "lab_check": "Against hydroxyls' measured O 1s shifts in eight crystalline hydroxides and oxyhydroxides, r²SCAN's were 14% (0.16 eV) off on average, mostly too small, which passes our bar of 25%. LAK's and HSE06's were 12% off. In amorphous InGaZnO₄, ZnGa₂O₄ and ZnAl₂O₄, seven separations of O 1s from a metal's line, less the same in that metal's own oxide, were 92% (0.23 eV) off in r²SCAN, which misses that bar, though the sources themselves scatter by 0.1 to 0.3 eV. The shifts of metal–metal bonds in GaSe and InSe had the right sign and were 33% too small, but are too few for a test. No shift at a vacancy or a hydride was checked.", "series": "XPS shifts: oxygen vacancies in amorphous Ga–Zn oxide (Ga:Zn = 2:1)", "cell": {"name": "cell 5, site 118", "atoms_with_no_defect": "Ga48 Zn24 O96", "side_Å": 12.79, "film's_density_g/cm³": 5.08}, "charge": "+2", "metals_about_the_vacant_site_in_the_perfect_film": "Ga2Zn2", "atoms_within_4_Å_of_the_defect_or_described_below,_by_their_numbers_in_this_cell,_xyz_in_Å": "the vacant site: 0.00 0.00 0.00; Ga 29: -1.91 -0.43 -0.91; O 108: 1.24 0.90 -1.71; Zn 54: 1.10 2.08 -0.30; O 96: -2.21 0.36 0.79; Ga 33: -1.05 -0.38 2.18; O 83: -0.82 -2.04 1.46; O 109: -0.85 -0.74 -2.40; Zn 53: 2.29 -0.64 -1.28; Zn 71: 0.92 -2.54 0.73; O 99: -0.14 1.04 2.75; O 118: 1.41 -2.31 -1.17; O 147: 1.87 -1.32 1.98; O 156: 2.32 1.56 1.26; Ga 1: 0.13 0.65 -3.16; O 153: -2.54 -2.08 -0.47; O 106: 0.28 3.22 1.06; Ga 19: 3.16 -0.07 1.53; O 144: -3.16 0.74 -1.77; Ga 3: 1.22 2.43 2.59; O 146: 3.81 -0.35 -0.19; O 133: -1.69 3.39 -1.01", "about_this_form": ["The perfect film here is a lower form of the cell, to which the search for this defect led, though the drawn atoms are the first form's."], "atoms": [{"line": "O 1s of atom 96", "is": "the most changed O within 4 Å", "neighbours_(and_how_many_O_each_metal_has)": "Ga at 1.90 Å (4 O), Ga at 1.90 Å (4 O), Ga at 1.95 Å (4 O)", "from_the_defect_Å": 2.37, "in_the_perfect_film": "Ga at 1.80 Å (4 O), Ga at 1.87 Å (4 O), Ga at 2.07 Å (5 O)", "moved_from_there_Å": 0.2, "initial-state_shift_in_r²SCAN_eV": 0.69, "of_which_the_change_from_the_perfect_film_eV": 1.13, "shift_with_the_hole_eV": {"r²SCAN": 0.59, "LAK": 0.6, "HSE06": 0.63}}, {"line": "Ga 2p of atom 29", "is": "the most changed metal within 4 Å", "neighbours": "O at 1.82, 1.85, 1.90 and 1.91 Å; nearest metal Ga at 3.02 Å", "from_the_defect_Å": 2.16, "in_the_perfect_film": "O at 1.88, 1.90, 1.93, 1.96 and 2.07 Å; nearest metal Ga at 2.75 Å", "moved_from_there_Å": 0.31, "initial-state_shift_in_r²SCAN_eV": 0.71, "of_which_the_change_from_the_perfect_film_eV": 0.67, "shift_with_the_hole_eV": {"r²SCAN": 0.64, "LAK": 0.67, "HSE06": 0.71}}], "other_atoms_within_4_Å": {"columns": "the atom (and its neighbours), its distance from the defect in Å, its initial-state shift in r²SCAN, and the change in that from the perfect film, in eV", "rows": ["O 108 (GaZn2) 2.30 0.12 0.56", "Zn 54 (4 O, was 5 O) 2.37 0.20 0.43", "Ga 33 (4 O) 2.45 0.32 0.60", "O 83 (Ga2Zn, was Ga3Zn) 2.64 -0.04 -0.26", "O 109 (Ga2Zn) 2.65 0.24 0.56", "Zn 53 (3 O, was 4 O) 2.70 0.62 0.46", "Zn 71 (4 O) 2.80 -0.18 -0.12", "O 99 (Ga2Zn) 2.94 -0.69 -0.03", "O 118 (GaZn2) 2.95 0.10 0.35", "O 147 (Ga2Zn) 3.02 0.15 0.12", "O 156 (Ga2Zn2) 3.07 -0.04 0.17", "Ga 1 (4 O) 3.23 0.03 0.35", "O 153 (Ga3) 3.32 -0.01 -0.05", "O 106 (Ga3Zn) 3.40 0.00 0.16", "Ga 19 (4 O) 3.52 -0.19 0.09", "O 144 (Ga3) 3.70 0.87 0.30", "Ga 3 (6 O) 3.76 -0.40 0.05", "O 146 (GaZn2) 3.83 -0.07 0.27", "O 133 (Ga2Zn) 3.92 -0.37 0.04"]}, "initial-state_shifts_in_r²SCAN_of_the_cell's_95_O": {"mean_change_from_the_perfect_film_of_the_13_within_4_Å_eV": 0.26, "greatest_eV": {"here": 0.91, "at_the_same_sites_in_the_perfect_film": 0.91}, "number_over_+0.8_eV": {"here": 4, "at_the_same_sites_in_the_perfect_film": 3}}, "rough_addition_to_the_shifts_beside_the_defect_if_it_were_alone,_with_no_background_or_free_carriers,_as_a_point_charge_in_the_film's_calculated_static_permittivity_eV": 0.5, "mean_seconds_for_one_hole_on_16_vCPUs,_with_the_last_two_starting_from_r²SCAN's_orbitals": {"the start in PBEsol": 221, "r²SCAN": 254, "LAK": 283, "HSE06": 2389}, "run_times": ["r²SCAN ground state, with core levels and field gradients, in VASP, 2 runs (167 to 168 atoms): 728 to 752 s each on 16 vCPUs (AMD EPYC, Intel Xeon).", "single points with a core hole in r²SCAN, then LAK, then HSE06, in VASP, 2 runs (167 atoms): 2,698 to 3,598 s each on 16 vCPUs (AMD EPYC, Intel Xeon).", "LAK ground state, with core levels and field gradients, in VASP (167 atoms): 1,524 s on 16 vCPUs (Intel Xeon).", "HSE06 ground state, with core levels and field gradients, in VASP (167 atoms): 3,244 s on 16 vCPUs (AMD EPYC)."]}